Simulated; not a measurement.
{"formula": "La6Sb2TeS3", "space_group": "C2/m", "property": "relaxed structure and formation energy", "method": {"name": "r²SCAN+rVV10", "program": "dft"}, "notes": ["A learned potential took the relaxation's first steps, and DFT finished it. No distortion of lower symmetry was looked for, except any that an order of spins or orbitals brings, so the crystal may be unstable against one.", "The values with spin–orbit coupling rest on a further run, with no atom moved. All the others leave it out.", "The hull is built from a list of measured and predicted phases of these elements, in the same method. Most of those were relaxed by a learned potential and then loosely by DFT, which in a few left the potential's cell as it was.", "The states at the Fermi level are averaged over about 0.1 eV.", "A label such as La1 counts that element's sites, in the structure's order.", "The formation energy is relative to double hcp La, rhombohedral Sb, trigonal Te and orthorhombic S₈.", "Our list of phases has no other structure of this formula, so none was compared."], "values": {"formation_energy_eV_per_atom": -2.021, "energy_above_hull_meV_per_atom": 48, "cohesive_energy_eV_per_atom": 5.58, "band_gap_eV": 0.0, "states_at_fermi_level_per_eV_per_atom": 0.42, "unenhanced_sommerfeld_coefficient_mJ_per_K2_per_mol_of_atoms": 1.0, "density_g_per_cm3": 6.08, "volume_Å3_per_atom": 29.62, "magnetic_order": "none", "formation_energy_with_spin_orbit_eV_per_atom": -2.022, "band_gap_with_spin_orbit_eV": 0.0, "states_at_fermi_level_with_spin_orbit_per_eV_per_atom": 0.42, "dimensions_of_bonding": 3, "is_polar": false, "nearest_neighbours_Å": {"La–S": 2.96, "La–Sb": 3.19, "La–Te": 3.23}, "neighbours": {"La1": "3 S at 3.01 Å and 3 Sb at 3.20 Å", "La2": "3 S (1 at 2.97 and 2 at 3.00 Å), 2 Sb at 3.19 Å and 1 Te at 3.23 Å [LaS₃Te, with angles of 89, 94 and 175°]", "La3": "3 S (2 at 2.96 and 1 at 2.99 Å), 1 Sb at 3.19 Å, 2 Te at 3.24 Å and 3 La (1 at 3.99 and 2 at 4.09 Å)", "Sb": "6 La (3 at 3.19 and 3 at 3.20 Å) [octahedron, angles 86 to 96°]", "Te": "6 La (2 at 3.23 and 4 at 3.24 Å) [TeLa₆ octahedron, angles 85 to 95°]", "S1 and S2": "6 La at 2.96 to 3.01 Å [SLa₆ octahedron, angles 85 to 95°]"}, "lowest_mixture_of_other_formulas": [{"formula": "LaS", "space_group": "Fm-3m", "share_of_atoms": 0.5, "formation_energy_eV_per_atom": -2.466, "structure_is_from": "the Materials Project"}, {"formula": "La3Sb2Te", "space_group": "Immm", "share_of_atoms": 0.5, "formation_energy_eV_per_atom": -1.672, "structure_is_from": "Alexandria"}], "energy_above_that_mixture_meV_per_atom": 48}, "structure": {"cell": {"a": 19.085, "b": 4.368, "c": 8.77, "beta": 103.49}, "sites": [["La", "4i", 0.1619, 0, 0.5956], ["La", "4i", 0.1739, 0, 0.0716], ["La", "4i", 0.4944, 0, 0.2701], ["Sb", "4i", 0.3343, 0, 0.6686], ["Te", "2a", 0, 0, 0], ["S", "2c", 0, 0, 0.5], ["S", "4i", 0.3336, 0, 0.1659]], "relaxed_in": "r²SCAN+rVV10", "before_relaxation": {"source": "a calculated one from the Alexandria database", "space_group": "C2/m", "cell": {"a": 19.163, "b": 4.371, "c": 8.811, "beta": 103.83}, "sites": [["La", "4i", 0.1617, 0, 0.5962], ["La", "4i", 0.174, 0, 0.0713], ["La", "4i", 0.4941, 0, 0.2706], ["Sb", "4i", 0.3344, 0, 0.6685], ["Te", "2a", 0, 0, 0], ["S", "2c", 0, 0, 0.5], ["S", "4i", 0.3335, 0, 0.1657]]}}, "notes_on_the_results": {"notes": ["Through its 3 S, La1 shares edges with 3 La, and corners with 9 La (La–S–La 93 to 180°). Through its 1 Te and 3 S, La2 shares edges with 5 La, and corners with 10 La (La–S/Te–La 93 to 180°). Through its 2 Te and 3 S, La3 shares edges with 8 La, and corners with 9 La (La–S/Te–La 94 to 180°). That count leaves out Sb.", "No lower state came from starting with parallel spins."], "on_the_method": {"known_error": "On compounds with a large volume per atom in our tests, it missed measured formation enthalpies by 0.06 eV per atom and volumes by 1.7% on average. Its competing phases and elements may have used any of our builds. Put on one zero, their energies agreed within 0.13 meV per atom in nine of ten, but about one magnetic run in fifty ended in another state."}}, "run_times": {"relaxation_and_ground_state": ["The learned potential PET-MAD, first guess at the structure, which DFT may not use (12 atoms): 16 s on 4 vCPUs (AMD EPYC).", "r²SCAN+rVV10 single point (12 atoms, 36 k-points, spin-polarised): 29 s on 4 vCPUs (AMD EPYC).", "r²SCAN+rVV10 single point, 4 runs (12 atoms): from 7 s (96 k-points, light settings) to 17 s (288 k-points) on 16 vCPUs (AMD EPYC), summing to 49 s.", "r²SCAN+rVV10 relaxation (12 atoms, 120 k-points, 4 steps): 17 s on 16 vCPUs (AMD EPYC).", "r²SCAN+rVV10 single point with band energies (12 atoms, 135 k-points, bands at 196 k-points): 22 s on 16 vCPUs (AMD EPYC).", "r²SCAN+rVV10 single point with density of states (12 atoms, 80 k-points, 640-point k-mesh for the density of states): 24 s on 16 vCPUs (AMD EPYC).", "r²SCAN+rVV10+SOC single point with density of states (12 atoms, 80 k-points, 640-point k-mesh for the density of states): 91 s on 16 vCPUs (AMD EPYC).", "Together these used 57 vCPU-minutes."]}}